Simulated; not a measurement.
{"formula": "Fe2IrPt6", "space_group": "Fmmm", "property": "Mössbauer parameters", "of": {"nucleus": "193Ir"}, "method": {"name": "r²SCAN", "program": "our DFT code", "known_error": "In our tests its isomer shifts missed 7 measured ones by 0.12 mm/s on average, of a range of 2.5, but none was in an alloy."}, "notes": ["The parameters are for atoms at rest. They are calculated with harder PAW data than usual. Velocities are for the γ ray of 73 keV. The splitting has the sign of eQVzz, for the ground level's tabulated quadrupole moment Q of +751 mb (Stone, IAEA, INDC(NDS)-0833, 2021).", "The hyperfine field rests on the calculated magnetic order, leaves out its orbital and dipolar parts, which can be as large, and isn't given as a value. It has hardly been tested at this nucleus, and may be several times off.", "The isomer shift is against Ir metal, from the density at the nucleus by a straight line that is fitted to the measured shifts of 7 sites. So few sites make the known error itself unsure, and five of them are complex ions, which we calculated in salts of our own choice. We have compared this nucleus's splitting with measurement in only one oxide, where they agreed.", "Spin–orbit coupling is left out, which can move the gradients at and beside Ir and Pt. In our tests it moved some heavy elements' by next to nothing, and Bi's in Bi₂Se₃ by over half.", "The gradients are those of the magnetic state, whose order, uneven filling of the orbitals or slight distortion can give a site a gradient or an asymmetry that the structure's symmetry forbids.", "In our repeats, our DFT code's and VASP's largest splittings of this nucleus differed by over a quarter in 8 of 34 crystals.", "Where the asymmetry is near 1, the signs and Vzz's axis say little.", "The remaining notes are on the crystal's structure and ground state.", "r²SCAN puts the magnetic metals Cr, Fe and Co too low in energy beside many of their compounds, so one that has been made can seem unstable, most of all where that element is among its competing phases.", "r²SCAN can give a metal moments that are too large, or that the real one lacks, and can choose the wrong order."], "values": {"sites": {"Ir": {"isomer_shift_mm_per_s": -0.13, "contact_hyperfine_field_T": null}}}, "structure": {"cell": {"a": 3.876, "b": 11.634, "c": 11.666}, "sites": [["Fe", "8i", 0, 0, 0.342], ["Ir", "4a", 0, 0, 0], ["Pt", "8h", 0, 0.3362, 0], ["Pt", "16m", 0, 0.1572, 0.1696]], "relaxed_in": "r²SCAN", "starting_structure": "a calculated one from the Alexandria database"}, "ground_state": {"method": "r²SCAN", "program": "our DFT code", "energy_above_hull_meV_per_atom": 40, "magnetic_order": "antiferromagnetic"}, "notes_on_the_results": {"notes": ["At Ir the calculation gives a contact hyperfine field of zero.", "By Löwdin's projections, Ir's d orbitals hold 8.02 electrons, and dxy + dx²−y² − (dxz + dyz)/2 − dz² is −0.01, with z along the axis of Vzz. These counts move charge from anions to cations, so they compare only between sites with like neighbours, and to about 0.03 electron. A positive imbalance makes Vzz more positive, but uneven p orbitals, which aren't counted, often outweigh it."]}, "run_times": {"this_property": ["Our DFT code, r²SCAN single point with electric field gradients, 2 runs (18 atoms, spin-polarised, 800 eV cutoff): 2.5 min (324 k-points) and 11 min (768 k-points) on 16 vCPUs (AMD EPYC).", "Our DFT code, r²SCAN single point (18 atoms, 324 k-points, spin-polarised): 1.8 min on 16 vCPUs (AMD EPYC).", "Together these used 4.1 vCPU-hours."]}}